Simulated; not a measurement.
{"formula": "AgCrO2", "space_group": "R-3m", "property": "magnetic ground state among collinear orders", "method": {"name": "r²SCAN+U (U = 1 eV on Cr)", "program": "dft", "known_error": "On oxides and halides with a U in our tests, it told rightly whether a magnet has a net moment or is an antiferromagnet in 158 of 184, missed measured ordered moments by 0.3 μB on average, and gave an order to 10 of 11 that really have none. Its competing phases and elements may have used any of our builds. Put on one zero, their energies agreed within 0.13 meV per atom in nine of ten, but about one magnetic run in fifty ended in another state."}, "notes": ["The moments are spins alone, and a site's is that within a sphere whose radius is about 0.4 of its atom's shortest bond.", "In our tests on oxides, the gap in r²SCAN with a U missed measured ones by 0.5 eV on average, and was about as often too wide as too narrow."], "caution": "Some of these results are doubtful; see the notes after them.", "values": {"magnetic_order": "antiferromagnetic", "kind_of_order_is_decided_in_this_method": true, "net_moment_μB_per_formula_unit": 0.0, "site_moments_μB": {"Cr": [2.47, -2.47]}, "list_of_orders": [{"order": "the ground state's order (spins opposed in none of the Cr–Cr pairs at 3.00 Å, none at 5.19 Å and all at 6.42 Å)", "energy_meV_per_magnetic_atom": -3.7}, {"order": "parallel spins", "energy_meV_per_magnetic_atom": 0}, {"order": "spins opposed in 2/3 of the Cr–Cr pairs at 3.00 Å, 1/3 at 5.19 Å and 1/3 at 6.42 Å", "energy_meV_per_magnetic_atom": 0.8}, {"order": "spins opposed in 2/3 of the Cr–Cr pairs at 3.00 Å, 1/3 at 5.19 Å and 2/3 at 6.42 Å", "energy_meV_per_magnetic_atom": 1.1}]}, "structure": {"cell": {"a": 2.996, "c": 18.547}, "sites": [["Ag", "3a", 0, 0, 0], ["Cr", "3b", 0, 0, 0.5], ["O", "6c", 0, 0, 0.1131]], "relaxed_in": "r²SCAN+U (U = 1 eV on Cr)", "starting_structure": "a calculated one from the Materials Project"}, "measured": ["The measured magnetic order is antiferromagnetic, in a slightly modulated 120° pattern, by neutron diffraction, on a powder, at low temperature (quoted by Seki et al., arXiv:0801.3757, 2008).", "A real order can be non-collinear, or repeat over a longer distance than any of the few arrangements that are calculated."], "ground_state": {"method": "r²SCAN+U", "program": "dft", "energy_above_hull_meV_per_atom": 0}, "notes_on_the_results": {"notes": ["By their coarse meshes of k-points, the list's energies can be several meV off.", "The crystal's relaxation began in space group R3m with 4 atoms in the primitive cell, and ended within 0.03 Å of the higher symmetry of space group R-3m.", "Spins are parallel out to 5.99 Å, and opposed in all of the Cr–Cr pairs at 6.42 Å and in all at 7.08 Å. The spins form alternating (001) layers, 6.2 Å apart.", "This is the lowest state found from 22 collinear starts. The list's distances and energies, per Cr, are from rougher runs with fewer k-points, on one structure close to the final one. With the two compared states relaxed and with the full k-points, this state lies 3.6 meV per Cr below parallel spins. The list leaves out further states.", "Parallel spins end 338 meV per Cr lower from a later start than from their first one, which may come from another structure, other moments or another filling of the orbitals."]}}